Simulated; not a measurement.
{"formula": "La2NiGa8", "space_group": "P4/mmm", "property": "relaxed structure and formation energy", "method": {"name": "r²SCAN", "program": "dft", "known_error": "On alloys and other crystals with few anions or none in our tests, it missed measured formation enthalpies by 0.05 eV per atom and volumes by 1.5% on average. Its competing phases and elements may have used any of our builds. Put on one zero, their energies agreed within 0.13 meV per atom in nine of ten, but about one magnetic run in fifty ended in another state."}, "notes": ["A learned potential took the relaxation's first steps, and DFT finished it. No distortion of lower symmetry was looked for, except any that an order of spins or orbitals brings, so the crystal may be unstable against one.", "The hull is built from a list of measured and predicted phases of these elements, in the same method. Most of those were relaxed by a learned potential and then loosely by DFT, which in a few left the potential's cell as it was.", "In our tests the cohesive energies of 22 transition metals missed by 0.4 eV per atom on average, and a compound carries its elements' errors in proportion.", "The states at the Fermi level are averaged over about 0.1 eV.", "A label such as Ga1 counts that element's sites, in the structure's order.", "The formation energy is relative to double hcp La, ferromagnetic fcc Ni and α-Ga.", "Our list of phases has no other structure of this formula, so none was compared."], "values": {"formation_energy_eV_per_atom": -0.448, "energy_above_hull_meV_per_atom": 164, "cohesive_energy_eV_per_atom": 3.65, "band_gap_eV": 0.0, "states_at_fermi_level_per_eV_per_atom": 0.4, "unenhanced_sommerfeld_coefficient_mJ_per_K2_per_mol_of_atoms": 0.95, "density_g_per_cm3": 6.79, "volume_Å3_per_atom": 19.88, "magnetic_order": "none", "dimensions_of_bonding": 3, "is_polar": false, "nearest_neighbours_Å": {"Ni–Ga": 2.53, "Ga–Ga": 2.56, "La–Ga": 3.09}, "neighbours": {"La": "12 Ga (8 at 3.09 and 4 at 3.15 Å)", "Ni": "8 Ga at 2.53 Å [cube]", "Ga1": "8 Ga (4 at 3.09 and 4 at 3.28 Å) and 4 La at 3.15 Å [cuboctahedron]", "Ga2": "8 Ga (4 at 2.97 and 4 at 3.28 Å) and 4 La at 3.09 Å [cuboctahedron]", "Ga3": "2 Ni at 2.53 Å, 7 Ga (1 at 2.56, 2 at 2.97 and 4 at 3.09 Å) and 2 La at 3.09 Å"}, "shortest_distances_of_other_pairs_Å": {"La–Ni": 3.47}, "lowest_mixture_of_other_formulas": [{"formula": "La2NiGa7", "space_group": "I4_1md", "share_of_atoms": 0.606, "formation_energy_eV_per_atom": -0.656, "structure_is_by_analogy": true}, {"formula": "La2NiGa10", "space_group": "I4/mmm", "share_of_atoms": 0.394, "formation_energy_eV_per_atom": -0.544, "structure_is_from": "the Materials Project"}], "energy_above_that_mixture_meV_per_atom": 164}, "structure": {"cell": {"a": 4.365, "c": 11.478}, "sites": [["La", "2g", 0, 0, 0.3026], ["Ni", "1a", 0, 0, 0], ["Ga", "2e", 0, 0.5, 0.5], ["Ga", "2h", 0.5, 0.5, 0.2872], ["Ga", "4i", 0, 0.5, 0.1114]], "relaxed_in": "r²SCAN", "before_relaxation": {"source": "a guess, made by putting other elements into a known structure and scaling its cell", "space_group": "P4/mmm", "cell": {"a": 4.382, "c": 11.383}, "sites": [["La", "2g", 0, 0, 0.3046], ["Ni", "1a", 0, 0, 0], ["Ga", "2e", 0, 0.5, 0.5], ["Ga", "2h", 0.5, 0.5, 0.3027], ["Ga", "4i", 0, 0.5, 0.1174]]}}, "notes_on_the_results": {"notes": ["No lower state came from starting with parallel or opposed spins."]}, "run_times": {"relaxation_and_ground_state": ["The learned potential PET-OMat, first guess at the structure, which DFT may not use (11 atoms): 7 s on 4 vCPUs (Intel Xeon).", "r²SCAN single point, 5 runs (11 atoms): from 7 s (144 k-points, light settings) to 17 s (144 k-points, spin-polarised, light settings) on 4 vCPUs (AMD EPYC), summing to 65 s.", "r²SCAN single point, 3 runs (22 atoms, 72 k-points, spin-polarised, light settings): 12 to 13 s each on 16 vCPUs (AMD EPYC), summing to 37 s.", "r²SCAN relaxation (11 atoms, 196 k-points, 7 steps): 11 s on 16 vCPUs (AMD EPYC).", "r²SCAN single point with band energies (11 atoms, 196 k-points, bands at 121 k-points): 9 s on 16 vCPUs (AMD EPYC).", "Together these used 20 vCPU-minutes."]}}